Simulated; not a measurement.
{"formula": "CrCoNi6", "space_group": "Amm2", "property": "electric field gradients and quadrupole couplings", "method": {"name": "r²SCAN", "program": "our DFT code", "known_error": "In our tests on 74 crystals, none a known magnet or with a U, 83 quadrupole couplings lay typically 10% from the measured ones, but small ones can be far off, and in four salts with nearly degenerate d orbitals Fe's Mössbauer splittings were mostly 1.6 to 3 times too large."}, "notes": ["The gradients are for atoms at rest. Vzz is the tensor's principal value of largest size. A coupling is the size of eQVzz/h, for the isotope's tabulated quadrupole moment Q (Stone, IAEA, INDC(NDS)-0833, 2021). A site's number counts its element's sites in the structure's order.", "The gradient at Ni1, Ni2, Ni3 and Ni4 is less sure than the known error says. In our repeats of gradients over 0.3 × 10²¹ V/m² that passed our other checks, our DFT code's and VASP's sizes differed by over a quarter at 17 of 48 sites of Ni and 12 of 44 of Ir, against 4% of all others.", "The gradients are those of the magnetic state, whose order, uneven filling of the orbitals or slight distortion can give a site a gradient or an asymmetry that the structure's symmetry forbids. Where it makes a site's atoms differ, the largest is given. An NQR line leaves out the hyperfine field of that order, which would split it.", "The remaining notes are on the crystal's structure and ground state.", "r²SCAN puts the magnetic metals Cr, Fe and Co too low in energy beside many of their compounds, so one that has been made can seem unstable, most of all where that element is among its competing phases.", "r²SCAN can give a metal moments that are too large, or that the real one lacks, and can choose the wrong order."], "caution": "Some of these results are doubtful; see the notes after them.", "values": {"sites": {"Cr": {"Vzz_1e21_V_per_m2": -0.35, "asymmetry": 0.24, "isotope": "53Cr", "quadrupole_coupling_size_MHz": 1.29, "highest_NQR_line_MHz": 0.649}, "Co": {"Vzz_1e21_V_per_m2": 3.06, "asymmetry": 0.09, "Vzz_axis": "along c", "isotope": "59Co", "quadrupole_coupling_size_MHz": 31.1, "highest_NQR_line_MHz": 6.66}, "Ni1": {"Vzz_1e21_V_per_m2": 0.65, "asymmetry": 0.93, "isotope": "61Ni", "quadrupole_coupling_size_MHz": 2.53, "highest_NQR_line_MHz": 1.44}, "Ni2": {"Vzz_1e21_V_per_m2": 1.75, "asymmetry": 0.05, "isotope": "61Ni", "quadrupole_coupling_size_MHz": 6.85, "highest_NQR_line_MHz": 3.43}, "Ni3": {"Vzz_1e21_V_per_m2": 2.76, "asymmetry": 0.04, "isotope": "61Ni", "quadrupole_coupling_size_MHz": 10.8, "highest_NQR_line_MHz": 5.4}, "Ni4": {"Vzz_1e21_V_per_m2": -1.35, "asymmetry": 0.01, "isotope": "61Ni", "quadrupole_coupling_size_MHz": 5.27, "highest_NQR_line_MHz": 2.64}}}, "structure": {"cell": {"a": 3.508, "b": 7.069, "c": 6.961}, "sites": [["Cr", "2a", 0, 0, 0], ["Co", "2b", 0.5, 0, 0.2535], ["Ni", "2a", 0, 0, 0.499], ["Ni", "2b", 0.5, 0, 0.7486], ["Ni", "4d", 0, 0.2492, 0.2499], ["Ni", "4e", 0.5, 0.252, 1.0001]], "relaxed_in": "r²SCAN", "starting_structure": "a calculated one from the Alexandria database"}, "ground_state": {"method": "r²SCAN", "program": "our DFT code", "energy_above_hull_meV_per_atom": 52, "magnetic_order": "ferrimagnetic"}, "notes_on_the_results": {"notes": ["By Löwdin's projections, Co's d orbitals hold 7.72 electrons, and dxy + dx²−y² − (dxz + dyz)/2 − dz² is +0.09, with z along the axis of Vzz. These counts move charge from anions to cations, so they compare only between sites with like neighbours, and to about 0.03 electron. A positive imbalance makes Vzz more positive, but uneven p orbitals, which aren't counted, often outweigh it.", "At Cr, Ni1, Ni2, Ni3 and Ni4, a coarser mesh of k-points may change the gradient by up to a quarter, or by 0.04 × 10²¹ V/m² where it is small.", "Where the asymmetry is near 1, Vzz's sign and axis say little."]}, "run_times": {"this_property": ["Our DFT code, r²SCAN single point with electric field gradients, 2 runs (8 atoms, spin-polarised): 2.0 min (2,156 k-points) and 4.4 min (4,608 k-points) on 16 vCPUs (AMD EPYC).", "Our DFT code, r²SCAN single point (8 atoms, 1,008 k-points, spin-polarised): 68 s on 16 vCPUs (AMD EPYC).", "Together these used 2.0 vCPU-hours."]}}